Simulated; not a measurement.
{"formula": "Li2SiO3", "space_group": "Cmc2_1", "property": "relaxed structure and ground state", "method": {"name": "revPBE", "program": "dft", "in_general": "The crystal is relaxed with density functional theory in a plane-wave PAW code, using revPBE, a GGA functional, with spin. DFT starts from a learned potential's guess (PET-MAD or PET-OMat) where that lies near the starting structure, and from the starting structure too where the guess goes far. A few collinear magnetic orders are tried wherever a moment survives, and the relaxation keeps the starting symmetry unless such an order lowers it. All this is at 0 K, for perfectly ordered crystals, without zero-point energy, spin–orbit coupling, a Hubbard U or long-range dispersion forces."}, "values": {"volume_Å3_per_atom": 10.48, "density_g_per_cm3": 2.38, "formation_energy_eV_per_atom": -2.407, "band_gap_eV": 5.14, "least_direct_gap_eV": 5.42, "magnetic_order": "none"}, "structure": {"cell": {"a": 9.55, "b": 5.507, "c": 4.781}, "sites": [["Li", "8b", 0.1748, 0.1527, 0], ["Si", "4a", 0, 0.33, 0.4887], ["O", "4a", 0, 0.3883, 0.8392], ["O", "8b", 0.1441, 0.1923, 0.4098]], "relaxed_in": "revPBE", "starting_structure": "a measured one from the Crystallography Open Database", "before_relaxation": {"space_group": "Cmc2_1", "cell": {"a": 9.394, "b": 5.404, "c": 4.649}, "sites": [["Li", "8b", 0.1737, 0.1551, 0], ["Si", "4a", 0, 0.3297, 0.4936], ["O", "4a", 0, 0.3857, 0.8485], ["O", "8b", 0.1446, 0.1923, 0.4132]]}}, "measured": ["Measured at 298 K: a = 9.394 Å, b = 5.404 Å and c = 4.649 Å (Arima et al., Journal of the Ceramic Society of Japan, 2023; COD 1572506). The relaxed volume is 6.5% larger. In the measured cell, the relaxed fractional coordinates put every atom within 0.03 Å of its measured place."], "notes_on_the_results": {"notes": ["Relaxed Li₂SiO₃: space group Cmc2_1, 12 atoms in the primitive cell, 10.48 Å³ per atom, 2.38 g/cm³", "Neighbours: Li has 4 O (3 at 1.97 to 1.99 and 1 at 2.25 Å) [LiO₄ tetrahedron, uneven bonds, angles 99 to 120°]. Si has 4 O (2 at 1.62 and 2 at 1.71 Å) [SiO₄ tetrahedron, angles 104 to 117°]. O1 has 2 Si at 1.71 Å (126° apart) and 2 Li at 2.25 Å. O2 has 1 Si at 1.62 Å and 3 Li (1 at 1.97, 1 at 1.98 and 1 at 1.99 Å). The shortest Li–Li distance is 2.92 Å, Li–Si 3.03 Å and Si–Si 3.04 Å.", "Formation energy: −2.407 eV per atom, from bcc Li (space group Im-3m), Si (space group Fd-3m) and O₂ molecules.", "Magnetism: no moments survive from a start with parallel spins.", "Band gap (revPBE): 5.14 eV, indirect, from the zone-boundary point k = (0, 0, 0.5) to Γ. The least direct gap is 5.42 eV, at Γ. Here k is in the reciprocal axes of the conventional cell."]}, "run_times": {"this_calculation": ["revPBE single point, 2 runs (12 atoms): 9 s (300 k-points) and 21 s (96 k-points, spin-polarised) on 4 vCPUs (AMD EPYC).", "revPBE relaxation (12 atoms, 96 k-points, 9 steps): 38 s on 4 vCPUs (AMD EPYC).", "revPBE single point with band energies, 2 runs (12 atoms, 64 k-points): 4 s (bands at 16 k-points) and 16 s (bands at 101 k-points) on 4 vCPUs (AMD EPYC).", "Together these used 5.9 vCPU-minutes."]}}